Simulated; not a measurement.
{"formula": "C10H22", "space_group": "P-1", "property": "band gap", "method": {"name": "HSE06, without phonons or spin–orbit coupling, but for the values that name the coupling", "program": "dft", "known_error": "In our tests on crystals of molecules or rare-gas atoms, HSE06's gap was 2 to 4.6 eV narrower than our G₀W₀'s and 3.8 narrower than one measured band gap, though 0.3 above one edge of absorption."}, "notes": ["HSE06's band edges were sought on its k-mesh, at points where the ground state's bands lie at or near their edges, and where its own levels pointed to a narrower gap. So a place that symmetry doesn't fix is usually taken from those bands, and is only rough.", "Coordinates of k are in the reciprocal axes of the conventional cell."], "values": {"band_gap_eV": 8.12, "gap_type": "indirect", "valence_top_at": "zone-boundary point k = (0.5, 0.5, 0)", "conduction_bottom_at": "Γ", "least_direct_gap_eV": 8.18, "least_direct_gap_at": "near k = (0.04, −0.1, 0.37)", "band_gap_with_spin_orbit_eV": 8.12}, "structure": {"cell": {"a": 4.006, "b": 4.512, "c": 13.366, "alpha": 86.04, "beta": 81.06, "gamma": 76.48}, "sites": [["C", "2i", 0.0442, 0.389, 0.0441], ["C", "2i", 0.082, 0.5442, 0.138], ["C", "2i", 0.1738, 0.3219, 0.2257], ["C", "2i", 0.2066, 0.4769, 0.3203], ["C", "2i", 0.3094, 0.2512, 0.4062], ["H", "2i", 0.0409, 0.3653, 0.6544], ["H", "2i", -0.0224, 0.1855, 0.2445], ["H", "2i", 0.1561, 0.743, 0.9366], ["H", "2i", 0.1608, 0.2902, 0.8376], ["H", "2i", 0.1205, 0.1098, 0.4276], ["H", "2i", 0.2808, 0.6779, 0.1185], ["H", "2i", 0.2862, 0.2219, 0.02], ["H", "2i", 0.3276, 0.3661, 0.4737], ["H", "2i", 0.3971, 0.6186, 0.3009], ["H", "2i", 0.4187, 0.1586, 0.2016], ["H", "2i", 0.4388, 0.9024, 0.6163]], "relaxed_in": "r²SCAN+rVV10", "starting_structure": "a measured one from the Crystallography Open Database"}, "ground_state": {"method": "r²SCAN+rVV10", "program": "dft", "energy_above_hull_meV_per_atom": 29, "band_gap_eV": 7.07, "magnetic_order": "none"}, "notes_on_the_results": {"notes": ["Spin–orbit coupling doesn't change the gap in r²SCAN on this structure, and so is taken not to change HSE06's.", "The remaining notes are on the crystal's structure and ground state.", "Its volume ends 9% smaller than in the measured structure from which it began. The calculation leaves out thermal and zero-point expansion."]}, "run_times": {"this_property": ["HSE06 single point with band energies (32 atoms, 30 k-points, bands at 10 k-points): 16 s on 16 vCPUs (AMD EPYC).", "r²SCAN single point (32 atoms, 40 k-points): 8 s on 4 vCPUs (AMD EPYC).", "r²SCAN single point (32 atoms, 192 k-points): 8 s on 16 vCPUs (AMD EPYC).", "r²SCAN single point with band energies, 3 runs (32 atoms, 40 k-points): from 5 s (bands at 15 k-points) to 7 s (bands at 67 k-points) on 16 vCPUs (AMD EPYC), summing to 19 s.", "r²SCAN+SOC single point with band energies (32 atoms, 40 k-points, with a search for the band edges over many further k-points): 12 s on 16 vCPUs (AMD EPYC).", "Together these used 15 vCPU-minutes.", "Of these, the runs added for a study of the band edges with spin–orbit coupling (methods run: r²SCAN, r²SCAN+SOC) used 11 vCPU-minutes.", "A calculation may also rest on runs that weren't added for it."]}}